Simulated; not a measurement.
{"formula": "Ag2SnSiTe4", "space_group": "Fmm2", "property": "electronic permittivity and Born charges", "method": {"name": "HSE06 perturbation theory, with the ions held, on the structure from r²SCAN+rVV10", "program": "dft", "known_error": "In our tests of HSE06 on 19 crystals without moments, the electronic permittivity was typically 2% from the measured one, and at worst 35% too low."}, "notes": ["The indices and the reflectance, at normal incidence, hold well below the gap and above the vibrations, and the polarisability is by Clausius and Mossotti's relation. A single permittivity is a mean over directions, and the single index and the reflectance follow from the mean electronic permittivity. The principal indices are listed lowest first, and the birefringence is their spread.", "Tensors have x along a and y in the plane of a and b, and a Born tensor is that of the atom at its site's listed position, with a row for each direction of the field. An element's sites are numbered in the structure's order.", "The structure's stability wasn't tested in HSE06.", "The values leave out spin–orbit coupling.", "The remaining notes are on the crystal's structure and ground state.", "r²SCAN+rVV10 puts Cu's and Ag's filled d levels too high, so such a compound's gap is typically 0.6 to 1.1 eV too narrow, and can close."], "caution": "Some of these results are doubtful; see the notes after them.", "structure": {"cell": {"a": 8.393, "b": 10.128, "c": 11.712}, "sites": [["Ag", "8b", 0.25, 0.25, 0], ["Sn", "4a", 0, 0, 0.2207], ["Si", "4a", 0, 0, 0.7647], ["Te", "8c", 0, 0.2112, 0.6557], ["Te", "8d", 0.2421, 0, 0.8972]], "relaxed_in": "r²SCAN+rVV10", "starting_structure": "a calculated one from the Alexandria database"}, "values": {"electronic_permittivity": 11.6, "refractive_index": 3.4, "principal_refractive_indices": [2.941, 2.971, 4.147], "birefringence": 1.206, "reflectance_below_the_gap": 0.298, "electronic_polarisability_Å3_per_formula_unit": 46.3, "electronic_permittivity_tensor": [[8.83, 0, 0], [0, 17.2, 0], [0, 0, 8.65]], "born_charges_e": [{"site": "Ag", "mean": 1.08, "tensor": [[1.0, -0.21, 0], [-0.12, 1.11, 0], [0, 0, 1.13]]}, {"site": "Sn", "mean": 3.51, "tensor": [[2.5, 0, 0], [0, 6.46, 0], [0, 0, 1.57]]}, {"site": "Si", "mean": 2.48, "tensor": [[2.53, 0, 0], [0, 3.11, 0], [0, 0, 1.79]]}, {"site": "Te1", "mean": -2.55, "tensor": [[-1.24, 0, 0], [0, -4.88, 1.02], [0, 0.58, -1.53]]}, {"site": "Te2", "mean": -1.52, "tensor": [[-2.28, 0, 0.25], [0, -1.01, 0], [0.35, 0, -1.28]]}]}, "ground_state": {"method": "r²SCAN+rVV10", "program": "dft", "energy_above_hull_meV_per_atom": 71, "magnetic_order": "none"}, "notes_on_the_results": {"notes": ["Where the gap without exact exchange is narrow or closed, as it is here, HSE06's electronic permittivity can be far off."]}, "run_times": {"this_property": ["HSE06 single point (8 atoms, 45 k-points): 18 s on 16 vCPUs (Intel Xeon).", "HSE06 DFPT permittivity and Born charges with their ground state (8 atoms, 45 k-points, 1,120-point k-mesh for the field's response in a reduced basis, 2,400-point k-mesh for the sum of the electric susceptibility, 2×2×2 k-mesh for the exact exchange in that response): 64 min on 32 vCPUs (Intel Xeon).", "Together these used 34 vCPU-hours."]}}